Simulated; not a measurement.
{"formula": "Y12MgFe6", "space_group": "Im-3", "property": "Bader charges", "method": {"name": "r²SCAN, with Bader's analysis of the density", "program": "our DFT code", "known_error": "In our tests on over 100 crystals, our DFT code's and VASP's mean charges of an element differed by 0.01 e in the median, and by about 0.3 e at most, in perchlorates, where our DFT code's match a calculation with all the electrons."}, "notes": ["A Bader charge is not an oxidation state: in a salt it's usually smaller, and in an alloy it also counts how the atoms share the space.", "Our own script averages the atoms' charges, and gives any maximum of the density on a bond between two like atoms of a non-metal or metalloid to those atoms.", "Electrons between the atoms, as in an electride, count as an atom's unless the density has a maximum there.", "The remaining notes are on the crystal's structure and ground state.", "r²SCAN puts the magnetic metals Cr, Fe and Co too low in energy beside many of their compounds, so one that has been made can seem unstable, most of all where that element is among its competing phases.", "r²SCAN can give a metal moments that are too large, or that the real one lacks, and can choose the wrong order."], "values": {"mean_charges_e": {"Y": 1.09, "Mg": -1.62, "Fe": -1.79}, "mean_basin_volumes_Å3": {"Y": 22.1, "Mg": 40.2, "Fe": 28.4}, "electrons_outside_the_atoms_per_formula_unit": 0.67}, "structure": {"cell": {"a": 9.891}, "sites": [["Y", "24g", 0, 0.1936, 0.2983], ["Mg", "2a", 0, 0, 0], ["Fe", "12e", 0.1107, 0, 0.5]], "relaxed_in": "r²SCAN", "starting_structure": "a calculated one from the Alexandria database"}, "ground_state": {"method": "r²SCAN", "program": "our DFT code", "energy_above_hull_meV_per_atom": 94, "magnetic_order": "ferromagnetic"}, "notes_on_the_results": {"notes": ["The density has maxima away from the nuclei, whose 0.67 electrons per formula unit belong to no atom."]}, "run_times": {"this_property": ["Our DFT code, r²SCAN single point with Bader charges (19 atoms, 6×6×6 k-mesh, spin-polarised): 27 s on 16 vCPUs (AMD EPYC)."]}}